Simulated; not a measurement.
{"formula": "MgMnP2O7", "space_group": "C2", "property": "effective masses", "method": {"name": "r²SCAN+U without spin–orbit coupling or phonons, as the bare bands' conductivity masses, averaged over each edge's carriers at 300 K", "program": "The DFT code and BoltzTraP2 26.3.1"}, "notes": ["A carrier's mass is the harmonic mean over directions.", "The distance to the next band is the least at one k-point, among the states within 0.1 eV of the edge.", "The moments are held in their order, which a real crystal may have lost at 300 K. Another order, even of nearly the same energy, can halve or double a heavy mass.", "Values are capped at 50 mₑ. A heavier mass is only rough, and the interpolation's noise can make it far too light.", "These masses can depend strongly on the U, and with the same U two codes differed by a quarter in one of our tests. Real carriers in such a crystal may hop as small polarons, which are left out.", "The remaining notes are on the crystal's structure and ground state.", "In our tests on oxides of divalent Mn or Ni, the gap in r²SCAN with a U was mostly too narrow, by up to 1.8 eV.", "r²SCAN+U can choose the wrong magnetic order, or give one to a crystal that really has none."], "caution": "Some of these results are doubtful; see the notes after them.", "structure": {"cell": {"a": 6.549, "b": 8.401, "c": 4.522, "beta": 102.93}, "sites": [["Mg", "2a", 0, 0, 0], ["Mn", "2a", 0, 0.3806, 0], ["P", "4c", 0.2156, 0.6793, 0.4088], ["O", "2b", 0, 0.6387, 0.5], ["O", "4c", 0.1258, 0.1858, 0.2889], ["O", "4c", 0.201, 0.8343, 0.2351], ["O", "4c", 0.2448, 0.5359, 0.2141]], "relaxed_in": "r²SCAN+U (U = 1.7 eV on Mn)", "starting_structure": "a calculated one from the Materials Project"}, "values": {"electron_mass_mₑ": 0.56, "electron_masses_by_direction_mₑ": {"at 13° from a": 0.52, "along b": 0.57, "at 13° from the normal to the ab plane": 0.61}, "electron_density_of_states_mass_mₑ": 0.55, "effective_density_of_conduction_states_at_300_K_per_cm3": 1e+19, "distance_to_the_next_conduction_band_of_its_spin_eV": 0.54, "hole_mass_mₑ": 12, "hole_masses_by_direction_mₑ": {"along b": 5.8, "at 4° from a": 15, "at 4° from the normal to the ab plane": "over 50"}, "hole_density_of_states_mass_mₑ": 11, "effective_density_of_valence_states_at_300_K_per_cm3": 8.8e+20, "distance_to_the_next_valence_band_of_its_spin_eV": 0.75}, "ground_state": {"method": "r²SCAN+U", "program": "dft", "energy_above_hull_meV_per_atom": 0, "magnetic_order": "antiferromagnetic"}, "notes_on_the_results": {"notes": ["Holes: 5.84 mₑ along b, 15.3 at 4° from a and 110 at 4° from the normal to the ab plane, with a harmonic mean of 12.2. Their density-of-states mass, with all bands and valleys, is 10.7 mₑ. At the edge's own wavevector, the next band of its spin lies 1.00 eV lower. Among the states within 0.1 eV of the edge, that vertical distance falls to about 0.75 eV.", "The magnetic cell is twice as large as the crystal's primitive cell. That folds the bands, so the next band can be the same one, brought from another wavevector."], "on_the_method": {"known_error": "We have no test on magnets or on bands as narrow as its holes', whose masses depend strongly on the functional and the U, and whose real carriers often hop as small polarons."}}, "run_times": {"this_property": ["r²SCAN+U single point with band energies, 6 runs (22 atoms, 180 k-points, spin-polarised): from 20 s (bands at 1 k-point) to 86 s (bands at 320 k-points) on 16 vCPUs (AMD EPYC), summing to 4.8 min.", "BoltzTraP2, band interpolation and Boltzmann transport (22 atoms, 4 bands, 267 irreducible k-points): 6 s on 4 vCPUs (AMD EPYC).", "Together these used 77 vCPU-minutes."]}}